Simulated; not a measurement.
{"fragment": "cyclo[C(CH2CH3)CH2CH2CH2CH2]", "formula": "C7H13", "face": "IrSi(011)", "about": "Part of a network of reactions for the thermal atomic layer deposition of IrSi on itself. The slab was cut from the crystal at rev-vdW-DF2's lattice (a = 5.556, b = 3.295, c = 6.265 Å), and is 7.4 Å thick, with its lowest 50% of atoms held and Si outermost. In rev-vdW-DF2 it had the lowest surface energy, by only 1 to 3%, of 38 endings of 9 low-index faces that aren't polar, each in its smallest cell, at chemical potentials midway between those of the film's equilibria with its two neighbouring solids. In rev-vdW-DF2's tests of this slab with Cl, CO and an adatom, a finer k-mesh than the energies' moved an energy of adsorption by up to 0.03 eV (1.6%), and more held layers by 0.07 eV (4.1%), where the percentages are of those energies' mean size.", "method": "Plane-wave PAW DFT. rev-vdW-DF2 made the structures and vibrations, from starts that learned potentials proposed, and r²SCAN+rVV10, optB88-vdW and RPBE are single points on those structures. optB88-vdW is close kin to rev-vdW-DF2, so their agreement shows little, and RPBE has no dispersion, so it binds large fragments too weakly. A star marks what is adsorbed. Each fragment is alone in its cell on a clean face, where a film that grows is crowded and rough. Energies are electronic, with no zero-point energy unless they say so. The slab is Ir48Si48, with its lowest 48 atoms held, in a cell of 1.57 nm² by 25 Å, with a dipole correction. Its k-mesh is 2×2 shifted for structures and 2×2 shifted for energies, which are extrapolated from a Gaussian smearing of 0.2 eV. Each energy had a search for lower electronic states. rev-vdW-DF2's also tested for a magnet, and the other methods have spin only where it found one. Free molecules and solids were relaxed in rev-vdW-DF2 too, in cells and meshes of their own, and each method has one cutoff for them and the slab. Atoms count as bonded within 1.22 times the sum of their covalent radii plus 0.1 Å, and hollows of different stacking aren't told apart. Wavenumbers are with the slab held still, so by the reduced mass the stretch of a bond to one of its atoms is too low, by up to about half where that atom is much the lighter.", "search": "The learned potential PET-MAD relaxed 112 starts, which were made by docking it at random sites. It then tried 96 changes to the lowest. Another learned potential relaxed 144 more starts. DFT relaxed 3 of the proposed structures.", "known_errors": ["Against 9 binding energies of H, O and small molecules on Ru, Rh and Ir, derived from measurements, the mean absolute error was 0.33 eV (29% of the mean size) in rev-vdW-DF2, 0.49 (43%) in r²SCAN+rVV10, 0.33 (29%) in optB88-vdW and 0.29 (25%) in RPBE. In rev-vdW-DF2, all of them were too strong. RPBE's error is mostly that of NH₃ and two alkanes, which it binds too weakly or not at all. In rev-vdW-DF2, 7 differences between them of over 0.2 eV (0.61 on average) were 25% off, and 100% had the right sign. So rev-vdW-DF2 missed our pass mark (0.2 eV and 25%, with differences under 50% off and 85% right in sign). Trends between faces are barely tested. No measured case had a halogen, a precursor or a large ligand, or was on Mo or a compound.", "A random 75 early fragments were searched again, about three times as hard and from another seed. In rev-vdW-DF2 that found a state over 0.1 eV lower (3% of a mean formation energy) in 6 of them, by at most 0.8 eV. The larger ones among them had had about 50 to 65 starts on PET-MAD, where later ones have 112."], "first_starts_that_became_something_else_on_PET-MAD": {"cyclo[C(CH2CH3)CH2CH2CH2CH]* + H*": 12}, "formation_energy_eV": {"reaction": "7 CH4(g) → cyclo[C(CH2CH3)CH2CH2CH2CH2]* + 7.5 H2(g)", "rev-vdW-DF2": 3.95, "r²SCAN+rVV10": 4.44, "optB88-vdW": 3.91, "RPBE": 6.32, "range": "2.41 eV, 52% of their mean size (0.53 eV without RPBE)", "signs": "agree"}, "in_rev-vdW-DF2": {"bonded": "C to 1 Si", "bonds_to_the_slab_Å": {"C8–Si(s)": [1.96]}, "own_bonds_Å": {"C1–C5": 1.52, "C5–C8": 1.54, "C8–C9": 1.55, "C9–C12": 1.52, "C12–C15": 1.53, "C8–C18": 1.57, "C15–C18": 1.54}, "bader_charge_e": -0.58, "bader_charges_e": {"C1": 0.01, "C5": 0.05, "C8": -0.58, "C9": 0.03, "C12": 0.03, "C15": 0.04, "C18": 0.01}, "work_function_eV": {"clean": 4.95, "with_it": 4.63}, "largest_move_of_a_slab_atom_Å": 0.27, "poses_and_their_eV_above_it_on_the_structures_mesh": [["C to 1 Si", 0.0], ["C to 1 Si", 0.05]], "structure_Å": "C1 0.00 0.00 2.77; H2 -0.77 -0.67 3.19; H3 -0.05 0.96 3.31; H4 -0.29 0.21 1.72; C5 1.39 -0.61 2.86; H6 2.14 0.09 2.43; H7 1.68 -0.73 3.92; C8 1.55 -2.00 2.20; C9 0.60 -3.05 2.83; H10 -0.40 -3.06 2.38; H11 0.47 -2.80 3.90; C12 1.34 -4.37 2.70; H13 1.28 -4.74 1.64; H14 0.93 -5.18 3.33; C15 2.80 -4.01 3.02; H16 3.51 -4.72 2.59; H17 2.94 -4.02 4.12; C18 2.98 -2.58 2.47; H19 3.52 -1.93 3.17; H20 3.60 -2.60 1.55; Si(s) 1.27 -1.89 0.27"}, "run_times": ["a search for a fragment's poses with the learned potential PET-MAD (116 atoms): 1,144 s on 16 vCPUs (Intel Xeon).", "relaxations with a learned potential, and not DFT (116 atoms): 22 s on one shared H100.", "rev-vdW-DF2 relaxation of a slab, 4 runs (96 to 116 atoms): 55 to 305 s each on 16 vCPUs (AMD EPYC).", "rev-vdW-DF2 single point on a slab, with a search for lower electronic states, 3 runs (96 to 116 atoms): 29 to 633 s each on 16 vCPUs (AMD EPYC, Intel Xeon).", "r²SCAN+rVV10 single point on a slab, with a search for lower electronic states, 2 runs (96 to 116 atoms): 116 to 159 s each on 16 vCPUs (AMD EPYC).", "optB88-vdW single point on a slab, with a search for lower electronic states, 2 runs (96 to 116 atoms): 31 to 64 s each on 16 vCPUs (AMD EPYC, Intel Xeon).", "RPBE single point on a slab, with a search for lower electronic states, 2 runs (96 to 116 atoms): 21 to 32 s each on 16 vCPUs (AMD EPYC).", "rev-vdW-DF2 force constants of an adsorbate by finite differences in the DFT code, 4 runs (116 atoms): 636 to 1,253 s each on 16 vCPUs (AMD EPYC, Intel Xeon)."]}